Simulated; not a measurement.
{"formula": "MgNiI4", "space_group": "P2/m", "property": "magnetic ground state among collinear orders", "method": {"name": "r²SCAN+U+rVV10 (U = 2.4 eV on Ni)", "program": "dft", "known_error": "On oxides and halides with a U in our tests, it told rightly whether a magnet has a net moment or is an antiferromagnet in 158 of 184, missed measured ordered moments by 0.3 μB on average, and gave an order to 10 of 11 that really have none. Its competing phases and elements may have used any of our builds. Put on one zero, their energies agreed within 0.13 meV per atom in nine of ten, but about one magnetic run in fifty ended in another state."}, "notes": ["The moments are spins alone, and a site's is that within a sphere whose radius is about 0.4 of its atom's shortest bond.", "A label such as I1 counts that element's sites, in the structure's order.", "The values with spin–orbit coupling rest on a further run, with no atom moved and the spins started along c. All the others leave it out.", "In our tests on five chlorides and bromides, the gap in r²SCAN with a U was up to 1.5 eV too narrow.", "With spin–orbit coupling a gap in r²SCAN+U+rVV10 is usually too narrow, so it needn't be nearer the real one than the gap without."], "caution": "Some of these results are doubtful; see the notes after them.", "structure": {"cell": {"a": 7.035, "b": 4.042, "c": 6.772, "beta": 89.88}, "sites": [["Mg", "1a", 0, 0, 0], ["Ni", "1e", 0.5, 0.5, 0], ["I", "2m", 0.344, 0, 0.768], ["I", "2n", 0.1768, 0.5, 0.2437]], "relaxed_in": "r²SCAN+U+rVV10 (U = 2.4 eV on Ni)", "starting_structure": "a calculated one from the Alexandria database"}, "values": {"magnetic_order": "antiferromagnetic", "kind_of_order_is_decided_in_this_method": true, "net_moment_μB_per_formula_unit": 0.0, "site_moments_μB": {"Ni": [1.55, -1.55], "I1": [0.1, -0.1], "I2": [0.05, -0.05]}, "with_spin_orbit": {"sizes_of_spin_moments_μB": {"Ni": 1.54}}, "without_it_on_the_same_k_points": {"sizes_of_spin_moments_μB": {"Ni": 1.54}}, "list_of_orders": [{"order": "the ground state's order (spins opposed in none of the Ni–Ni pairs at 4.04 Å, none at 6.77 Å and all at 7.04 Å)", "energy_meV_per_magnetic_atom": -5.7}, {"order": "spins opposed in none of the Ni–Ni pairs at 4.04 Å, all at 6.77 Å and all at 7.04 Å", "energy_meV_per_magnetic_atom": -4.4}, {"order": "spins opposed in none of the Ni–Ni pairs at 4.04 Å, all at 6.77 Å and none at 7.04 Å", "energy_meV_per_magnetic_atom": -1.9}, {"order": "parallel spins", "energy_meV_per_magnetic_atom": 0}, {"order": "spins opposed in all of the Ni–Ni pairs at 4.04 Å, all at 6.77 Å and none at 7.04 Å", "energy_meV_per_magnetic_atom": 2.3}]}, "ground_state": {"method": "r²SCAN+U+rVV10", "program": "dft", "energy_above_hull_meV_per_atom": 15}, "notes_on_the_results": {"notes": ["By their coarse meshes of k-points, the list's energies can be several meV off.", "Spins are parallel out to 6.77 Å, and opposed in all of the Ni–Ni pairs at 7.04 Å and in none at 7.89 Å. The spins form alternating (100) layers, 7.0 Å apart.", "This is the lowest state found from 13 collinear starts. The list's distances and energies, per Ni, are from rougher runs with fewer k-points, on the structure relaxed from parallel spins. With the two compared states relaxed and with the full k-points, this state lies 5.9 meV per Ni below parallel spins. The list leaves out further states, from +3.6 up."]}}